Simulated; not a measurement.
{"formula": "Sr2YbIrO6", "space_group": "P2_1/c", "property": "Mössbauer parameters", "of": {"nucleus": "193Ir"}, "method": {"name": "r²SCAN", "program": "dft", "known_error": "These runs use the DFT code's usual PAW data, as the ground state did."}, "notes": ["The hyperfine field rests on the calculated magnetic order, leaves out its orbital and dipolar parts, which can be as large, and isn't given as a value. It has hardly been tested at this nucleus, and may be several times off.", "Spin–orbit coupling is left out, which can move the gradients at and beside Yb and Ir. In our tests it moved some heavy elements' by next to nothing, and Bi's in Bi₂Se₃ by over half.", "The gradients are those of the magnetic state, whose order, uneven filling of the orbitals or slight distortion can give a site a gradient or an asymmetry that the structure's symmetry forbids.", "The gradient at Ir depends on how its open d shell is filled, which spin–orbit coupling, left out here, can change. In our tests on four salts of Fe with nearly degenerate d orbitals, the splittings were mostly 1.6 to 3 times too large.", "The remaining notes are on the crystal's structure and ground state.", "r²SCAN binds trivalent Yb too weakly, by about 0.6 eV for each Yb atom beyond its usual error, and divalent YbCl₂ by 0.4, in our tests against measurement. It also puts Yb's filled 4f levels too high, which narrows the gap of a compound of divalent Yb or closes it.", "The magnetic orders were compared without spin–orbit coupling, which is strong on Ir, and can change which is lowest.", "r²SCAN can give a metal moments that are too large, or that the real one lacks, and can choose the wrong order."], "caution": "The crystal's structure or ground state is in some doubt; see the notes after the results.", "values": {"sites": {"Ir": {"isomer_shift_mm_per_s": 0.0, "quadrupole_splitting_mm_per_s": 1.86, "Vzz_1e21_V_per_m2": 11.6, "asymmetry": 0.5, "Vzz_axis": "at 25° to its shortest bond (to O)", "contact_hyperfine_field_T": null}}}, "structure": {"cell": {"a": 5.756, "b": 5.755, "c": 9.936, "beta": 125.03}, "sites": [["Sr", "4e", 0.2572, 0.03, 0.7515], ["Yb", "2a", 0, 0, 0], ["Ir", "2d", 0.5, 0, 0.5], ["O", "4e", 0.1973, 0.0122, 0.2637], ["O", "4e", 0.2664, 0.7031, 0.0339], ["O", "4e", 0.333, 0.229, 0.0359]], "relaxed_in": "r²SCAN", "starting_structure": "a guess, made by putting other elements into another crystal's structure, and relaxing or resizing it with learned potentials"}, "ground_state": {"method": "r²SCAN", "program": "dft", "energy_above_hull_meV_per_atom": 0, "magnetic_order": "ferromagnetic"}, "notes_on_the_results": {"notes": ["The parameters are for atoms at rest. Velocities are for the γ ray of 73 keV. The splitting has the sign of eQVzz, for the ground level's tabulated quadrupole moment Q of +751 mb (Stone, IAEA, INDC(NDS)-0833, 2021).", "At Ir the calculation gives a contact hyperfine field of −61.2 T, counted as positive along the crystal's net spin moment.", "By Löwdin's projections in the DFT code, Ir's d orbitals hold 6.73 electrons, and dxy + dx²−y² − (dxz + dyz)/2 − dz² is +0.17, with z along the axis of Vzz. These counts move charge from anions to cations, so they compare only between sites with like neighbours, and to about 0.03 electron. A positive imbalance makes Vzz more positive, but uneven p orbitals, which aren't counted, often outweigh it.", "The isomer shift is against Ir metal, from the density at the nucleus by a straight line that is fitted to the measured shifts of 7 sites. So few sites make the known error itself unsure, and five of them are complex ions, which we calculated in salts of our own choice.", "The remaining notes are on the crystal's structure and ground state.", "With an open 4f shell on Yb, the crystal may really have a gap: in our tests r²SCAN left none in NaYbS₂, to which HSE06 gave 2.2 eV."]}, "run_times": {"this_property": ["r²SCAN single point with electric field gradients (20 atoms, 672 k-points, spin-polarised): 3.8 min on 16 vCPUs (Intel Xeon).", "r²SCAN single point with electric field gradients on a coarser k-mesh as a check (20 atoms, 350 k-points, spin-polarised): 72 s on 16 vCPUs (Intel Xeon).", "r²SCAN single point, with its SCF unconverged (20 atoms, 384 k-points, spin-polarised): 9.1 min on 16 vCPUs (Intel Xeon).", "r²SCAN single point (20 atoms, 384 k-points, spin-polarised): 11 min on 32 vCPUs (Intel Xeon).", "Together these used 9.5 vCPU-hours."]}}